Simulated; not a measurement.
{"formula": "MnO(SeO4)", "space_group": "C2/c", "property": "infrared spectrum", "method": {"name": "r²SCAN+U (U = 1.7 eV on Mn), from the harmonic vibrations at Γ and the Born charges, with those charges from Berry phases, and with the electronic permittivity in HSE06", "program": "dft", "known_error": "In our tests of r²SCAN on 200 measured infrared and Raman lines of 41 crystals, half of the frequencies were within 1.6% and nine in ten within 7%, soft ones worst, but no intensity was compared with a measurement; none of those tests was on a magnet."}, "notes": ["In our tests HSE06's electronic permittivity was 5% below the measured one in MnO, and 7 to 25% below PBEsol+U's in four oxides.", "By symmetry, the optical modes are 8Ag + 10Bg, seen in Raman spectra alone; and 10Au + 11Bu, seen in infrared spectra alone.", "Only a few kinds of bond are examined in naming a mode's motion, so it may also stretch others.", "The lines are at their harmonic, transverse frequencies. Stability away from Γ wasn't calculated. Intensities are areas, averaged over directions and for a mole of the formula as it's written. A relative one has the largest as 100, and is null where symmetry forbids the line. Brackets give the direction of the field that is absorbed. Only the main shares of the kinetic energy are given.", "The remaining notes are on the crystal's structure and ground state.", "In our tests on oxides, the gap in r²SCAN with a U missed measured ones by 0.5 eV on average, and was about as often too wide as too narrow.", "r²SCAN+U can choose the wrong magnetic order, or give one to a crystal that really has none."], "values": {"infrared_active_lines": 21, "strongest_line_cm-1": 517, "its_intensity_km_per_mol": 4623, "total_intensity_km_per_mol": 10659, "highest_polar_longitudinal_frequency_cm-1": 907, "lines": [{"frequency_cm-1": 88, "symmetry": "Bg", "relative_intensity": null, "raman_active": true, "kinetic_energy": "O 79%, Se 21%"}, {"frequency_cm-1": 144, "symmetry": "Bg", "relative_intensity": null, "raman_active": true, "kinetic_energy": "O 67%, Se 33%"}, {"frequency_cm-1": 152, "symmetry": "Ag", "relative_intensity": null, "raman_active": true, "kinetic_energy": "O 57%, Se 43%"}, {"frequency_cm-1": 156, "symmetry": "Bu (⊥ b)", "relative_intensity": 0, "raman_active": false, "kinetic_energy": "O 61%, Mn 31%"}, {"frequency_cm-1": 161, "symmetry": "Au (∥ b)", "relative_intensity": 0, "raman_active": false, "kinetic_energy": "O 63%, Mn 35%"}, {"frequency_cm-1": 201, "symmetry": "Bg", "relative_intensity": null, "raman_active": true, "kinetic_energy": "Se 62%, O 38%"}, {"frequency_cm-1": 213, "symmetry": "Bu (⊥ b)", "relative_intensity": 1, "raman_active": false, "kinetic_energy": "O 57%, Mn 24%, Se 18%"}, {"frequency_cm-1": 234, "symmetry": "Ag", "relative_intensity": null, "raman_active": true, "kinetic_energy": "O 82%, Se 18%"}, {"frequency_cm-1": 250, "symmetry": "Au (∥ b)", "relative_intensity": 8, "raman_active": false, "kinetic_energy": "O 65%, Mn 24%"}, {"frequency_cm-1": 255, "symmetry": "Au (∥ b)", "relative_intensity": 2, "raman_active": false, "kinetic_energy": "O 70%, Mn 26%"}, {"frequency_cm-1": 256, "symmetry": "Bu (⊥ b)", "relative_intensity": 8, "raman_active": false, "kinetic_energy": "O 54%, Mn 42%"}, {"frequency_cm-1": 282, "symmetry": "Bu (⊥ b)", "relative_intensity": 2, "raman_active": false, "kinetic_energy": "O 48%, Mn 36%, Se 16%"}, {"frequency_cm-1": 292, "symmetry": "Bu (⊥ b)", "relative_intensity": 5, "raman_active": false, "kinetic_energy": "Mn 43%, O 40%, Se 17%"}, {"frequency_cm-1": 309, "symmetry": "Bg", "relative_intensity": null, "raman_active": true, "kinetic_energy": "O 93%"}, {"frequency_cm-1": 315, "symmetry": "Ag", "relative_intensity": null, "raman_active": true, "kinetic_energy": "O 91%"}, {"frequency_cm-1": 317, "symmetry": "Bg", "relative_intensity": null, "raman_active": true, "kinetic_energy": "O 88%"}, {"frequency_cm-1": 334, "symmetry": "Au (∥ b)", "relative_intensity": 0, "raman_active": false, "kinetic_energy": "O 62%, Mn 23%"}, {"frequency_cm-1": 340, "symmetry": "Bu (⊥ b)", "relative_intensity": 17, "raman_active": false, "kinetic_energy": "O 74%, Mn 24%"}, {"frequency_cm-1": 357, "symmetry": "Au (∥ b)", "relative_intensity": 5, "raman_active": false, "kinetic_energy": "Mn 56%, O 44%"}, {"frequency_cm-1": 364, "symmetry": "Ag", "relative_intensity": null, "raman_active": true, "kinetic_energy": "O 100%"}, {"frequency_cm-1": 420, "symmetry": "Bu (⊥ b)", "relative_intensity": 10, "raman_active": false, "kinetic_energy": "O 66%, Mn 21%"}, {"frequency_cm-1": 432, "symmetry": "Ag", "relative_intensity": null, "raman_active": true, "kinetic_energy": "O 90%"}, {"frequency_cm-1": 433, "symmetry": "Bg", "relative_intensity": null, "raman_active": true, "kinetic_energy": "O 81%, Se 19%"}, {"frequency_cm-1": 449, "symmetry": "Au (∥ b)", "relative_intensity": 3, "raman_active": false, "kinetic_energy": "O 70%, Mn 25%"}, {"frequency_cm-1": 487, "symmetry": "Ag", "relative_intensity": null, "raman_active": true, "kinetic_energy": "O 98%"}, {"frequency_cm-1": 504, "symmetry": "Au (∥ b)", "relative_intensity": 4, "raman_active": false, "kinetic_energy": "O 84%"}, {"frequency_cm-1": 516, "symmetry": "Bg", "relative_intensity": null, "raman_active": true, "kinetic_energy": "O 90%"}, {"frequency_cm-1": 517, "symmetry": "Bu (⊥ b)", "relative_intensity": 100, "raman_active": false, "kinetic_energy": "O 89%"}, {"frequency_cm-1": 545, "symmetry": "Au (∥ b)", "relative_intensity": 0, "raman_active": false, "kinetic_energy": "Mn 71%, O 27%"}, {"frequency_cm-1": 548, "symmetry": "Bu (⊥ b)", "relative_intensity": 3, "raman_active": false, "kinetic_energy": "O 74%, Mn 17%"}, {"frequency_cm-1": 767, "symmetry": "Bu (⊥ b)", "relative_intensity": 20, "raman_active": false, "kinetic_energy": "O 78%, Se 22%", "motion": "stretches Se–O"}, {"frequency_cm-1": 771, "symmetry": "Au (∥ b)", "relative_intensity": 27, "raman_active": false, "kinetic_energy": "O 79%, Se 21%", "motion": "stretches Se–O"}, {"frequency_cm-1": 787, "symmetry": "Bg", "relative_intensity": null, "raman_active": true, "kinetic_energy": "O 94%"}, {"frequency_cm-1": 809, "symmetry": "Bu (⊥ b)", "relative_intensity": 14, "raman_active": false, "kinetic_energy": "O 84%, Se 16%", "motion": "stretches Se–O"}, {"frequency_cm-1": 815, "symmetry": "Ag", "relative_intensity": null, "raman_active": true, "kinetic_energy": "O 82%, Se 18%", "motion": "stretches Se–O"}, {"frequency_cm-1": 816, "symmetry": "Bg", "relative_intensity": null, "raman_active": true, "kinetic_energy": "O 81%, Se 19%", "motion": "stretches Se–O"}, {"frequency_cm-1": 824, "symmetry": "Au (∥ b)", "relative_intensity": 0, "raman_active": false, "kinetic_energy": "O 98%", "motion": "stretches Se–O"}, {"frequency_cm-1": 842, "symmetry": "Ag", "relative_intensity": null, "raman_active": true, "kinetic_energy": "O 100%", "motion": "stretches Se–O"}, {"frequency_cm-1": 905, "symmetry": "Bg", "relative_intensity": null, "raman_active": true, "kinetic_energy": "O 88%", "motion": "stretches Se–O"}]}, "structure": {"cell": {"a": 6.434, "b": 8.359, "c": 6.822, "beta": 113.72}, "sites": [["Mn", "4a", 0, 0, 0], ["Se", "4e", 0, 0.3172, 0.25], ["O", "4e", 0, 0.9349, 0.25], ["O", "8f", 0.118, 0.2091, 0.1193], ["O", "8f", 0.1895, 0.4323, 0.4322]], "relaxed_in": "r²SCAN+U (U = 1.7 eV on Mn)", "starting_structure": "a calculated one from the Materials Project"}, "ground_state": {"method": "r²SCAN+U", "program": "dft", "energy_above_hull_meV_per_atom": 108, "magnetic_order": "antiferromagnetic"}, "notes_on_the_results": {"notes": ["The Born charges, as means over directions and each element's atoms, are 5.98 for Mn, 4.58 for Se and −2.11 for O. A line's dipole needn't follow from the mean Born charges, since their principal values run from 3.41 to 9.23 for Mn, from 3.64 to 5.20 for Se and from −7.96 to −0.84 for O."]}, "run_times": {"this_property": ["r²SCAN+U finite-difference Γ-point phonons with their ground state (14 atoms, 144 k-points, spin-polarised): 14 min on 16 vCPUs (AMD EPYC).", "r²SCAN+U single point with Berry-phase polarisation, 24 runs (14 atoms, 294 k-points, spin-polarised): 77 s to 2.4 min each on 16 vCPUs (AMD EPYC), summing to 46 min.", "HSE06 single point (14 atoms, 48 k-points, spin-polarised): 46 s on 16 vCPUs (AMD EPYC).", "HSE06 DFPT permittivity and Born charges with their ground state (14 atoms, 48 k-points, 6×6×6 k-mesh for the field's response in a reduced basis, 18-point k-mesh for the exact exchange in that response, spin-polarised): 42 min on 32 vCPUs (AMD EPYC).", "Together these used 39 vCPU-hours."]}}